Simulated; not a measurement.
{"title": "the first reaction of Cl• near the Si–Si dimer bond of (*O)(*Si)(*SiCl)SiCl, on Si(100)-(2×1), with one Cl on each dimer atom", "sort": "an etchant's first reaction at a bond", "process": "chemical etching, by neutral molecules or atoms in a vacuum, with no ions, light or solvent", "equation": "the surface + Cl(g) → Cl (on its neighbour Si52), with the surface's Si44–Si52 parted", "notation": "A star marks an atom that is bound to the rest of the solid, a dot a dangling bond, and (g) one molecule or atom in the gas.", "surface": "Si(100)-(2×1), with one Cl on each dimer atom. An O atom was put into one of the reacting atom's bonds to the solid.", "molecules": ["Cl, chlorine atom"], "method": {"slab": "The slab was cut from the bulk crystal, with 7 atomic layers and an H-capped back. The lowest 2 layers and their H are held. For this record DFT relaxed all but the 32 held atoms of the slab's 81 (Si₅₆H₁₆OCl₈), in a periodic cell of 10.87 by 10.87 Å at 90° (1.18 nm²) that is 25 Å high.", "dft": "Plane-wave PAW DFT in our DFT code, with a cutoff of 540 eV (around which the plane waves fade out), a 2×2 mesh of k-points shifted from Γ by 0.5 and 0.5 of a step, Gaussian smearing of 0.01 eV and a dipole correction. Each gas is one molecule in a box, at the same cutoff. Structures were converged on r²SCAN+rVV10's own forces, to 0.03 eV/Å unless a doubt says otherwise, by our optimiser, in which a learned potential only chooses the next point. Each energy is then a single point with a search for lower electronic states, magnetic ones included. The values in HSE06-D3(BJ), rev-vdW-DF2 and RPBE are such single points on r²SCAN+rVV10's structures, and not those methods' own minima or saddles. RPBE has no dispersion term, so can put a state that dispersion binds, as it does a large adsorbed molecule, far too high. VASP 6.6.1 repeated r²SCAN+rVV10's single points, with its own PAW datasets and a cutoff of 600 eV.", "search": "Paths were searched with the potential PET-MAD (PET-MAD-S 1.6, learned from r²SCAN without spin), with D3(BJ) added. From 2 choices of reacting atoms it relaxed 96 poses with the bonds half made, tried to climb from 2 of them to saddles, and drove the bonds from 10 other starts, and found 11 paths, repeats included. The choices were of these sorts: at the reacting atom; at its neighbour. 4 of the lowest paths were then tried in DFT. The record gives one that runs downhill from the gas if there is one, and otherwise the lowest, preferring those without side reactions. A lower path, or another reaction altogether, may exist. Any barrier between the gas and the path's start wasn't searched for in DFT. Beside those counts, a second search from 22 new starts, with another learned potential, offered DFT one further path. The path that is given came from it. Paths that begin after some other reaction were refused.", "clusters": "A value “on a cluster” is the slab's in HSE06-D3(BJ), plus the named method's less HSE06-D3(BJ)'s on H15Cl2Si9, which is cut from each structure around the reacting atoms, with H on its 15 cut bonds. A gas is its own cluster. Those runs are our DFT code's, all-electron and scalar-relativistic, with the functionals in x2c-TZVPPall with added diffuse functions, and with no counterpoise correction. CCSD(T) is on restricted Hartree–Fock orbitals, with a frozen core and frozen natural orbitals, in x2c-TZVPPall, and MP2 adds the step to x2c-QZVPPall with diffuse functions, without extrapolating. Whatever the cluster leaves out, such as most of a molecule's binding by dispersion, stays the hybrid's. As a test of the cut, the change from r²SCAN+rVV10 to HSE06-D3(BJ) in the reaction energy differs by 0.01 eV between cluster and slab, or 1% of that value.", "zero_point_terms": "They are harmonic, from the vibrations of 6 atoms at and around the reacting bonds, with all the others held.", "warnings": "The optimiser's points go through the program's interface for dynamics, which can warn of a trajectory's energy whenever the search jumps to an unrelated structure. A real change of electronic state at a given structure shows against its single point, and is then listed as a doubt."}, "known_errors": ["For five abstractions of H from silanes and germane by H or Br atoms in the gas, whose measured activation energies are 0.03 to 0.22 eV, r²SCAN+rVV10 and HSE06-D3(BJ) gave no barrier, and CCSD(T) on r²SCAN+rVV10's paths was 67% too low, so all missed our mark. The highest step of one atom's removal didn't predict the measured activation energies of eight whole etches of Si and SiO₂, and missed our mark. Three of those, all by halogens or their atoms, had a stage for which no path to a stable product was found, and the other five were off by 0.8 eV on average (about 80%).", "In a random 44 steps with a whole barrier, a harder search from another seed moved that by a mean 0.04 eV (3%), and lowered no highest saddle by over 0.05 eV, but in two it found only a barrier 0.3 or 0.5 eV (5 or 48%) higher. Of eight with a partial or stray path, it lowered one by 1.05 eV (75% of those barriers' mean). Of 11 with no barrier, it gave a saddle in one. ", "Energies are electronic ones, extrapolated to no smearing, with no zero-point, thermal or entropy terms and no spin–orbit coupling. They hold for this slab and coverage, and the slab's size wasn't varied for this case.", "Only this bond was searched, so the etchant may react more easily at another. "], "doubts": ["Semilocal DFT spreads an unpaired electron too widely, which usually lowers a radical's barriers, and can remove them.", "Spin–orbit coupling is left out. It lowers a free halogen atom more than a bound one, so energies from the gas are too low, slightly for Cl and most for I.", "Some of these results are doubtful; see the notes after them."], "reacting_bonds": {"mechanism_searched": "A search for the cleavage of just this bond found no path from the whole etchant and surface. So this one asked only for the radical's binding to either of its atoms, and the equation tells what followed.", "how_the_search_began": "at its neighbour", "bonds_to_form": ["Si52–Cl82"]}, "outcome": "No barrier was found along this path. DFT followed it downhill to the reacted state. It starts 0.22 eV below the reactants apart, with the gas's nearest atom 3.5 Å from one of the surface's.", "values": [{"quantity": "barrier from the path's start to its end", "definition": "No saddle was found, in r²SCAN+rVV10. The other methods didn't test that.", "eV": {"r²SCAN+rVV10": 0.0}}, {"quantity": "reaction energy", "definition": "The energy of the path's end less that of the reactants apart. It's negative where the step releases energy. The product is the minimum in which this path ends, and may not be the lowest.", "eV": {"r²SCAN+rVV10": -1.51, "CCSD(T) on a cluster": -1.2, "HSE06-D3(BJ)": -1.43, "rev-vdW-DF2": -1.52, "RPBE": -0.78, "ωB97M-V on a cluster": -1.37, "r²SCAN+rVV10 in VASP": -1.48}, "agreement": "The slab's 3 methods with dispersion agree on the sign, and span 0.09 eV, or 6% of r²SCAN+rVV10's value. RPBE, without dispersion, has the same sign as r²SCAN+rVV10.", "zero_point_term_to_add_eV": {"r²SCAN+rVV10": 0.02}}], "notes": ["HSE06-D3(BJ)'s values, and those on a cluster that build on them, are less sure, since the program warned of the path's end (dispersion reference change)."], "states": {"about": "All of these are r²SCAN+rVV10's, unless a key names another method. An atom's number is its place in the cell, and a bonded neighbour is any atom within about 1.3 times the sum of the covalent radii, which at a saddle can be a mere contact. Energies count from the surface before the step, with any arriving gas far away. Bader's charges are left out where their basins were doubtful, and on a slab with covalent bonds between like atoms, where their signs can mislead. Löwdin's are on another scale, and are too positive by the electrons that their orbitals miss, as their mean shows. Atoms' moments are Hirshfeld's. A slab's gap and edges are those of the whole thin slab at its k-points, surface states and underside included, so they aren't the material's own. Those points omit Γ, so they can overstate even the slab's gap, and serve only to compare states. The dipole is the whole cell's, and is positive where its positive end is on top.", "in_order": [{"state": "the surface before the step", "is": "a minimum", "bonded_neighbours_Å": {"Si52": "Cl76 2.06, Si44 2.35, Si43 2.36, Si49 2.41"}, "loewdin_charges_e": {"Si52": 0.33, "mean of all atoms": 0.04}, "gap_eV": {"r²SCAN+rVV10": 1.7, "HSE06-D3(BJ)": 2.16}, "band_edges_from_the_vacuum_eV": {"r²SCAN+rVV10": {"highest_filled": -6.28, "lowest_empty": -4.58}, "HSE06-D3(BJ)": {"highest_filled": -6.62, "lowest_empty": -4.46}}, "dipole_e_Å": -0.67}, {"state": "the arriving gas", "is": "an atom of Cl", "bonded_neighbours_Å": {"Cl82": "none"}, "loewdin_charges_e": {"Cl82": 0.01, "mean of all atoms": 0.01}, "moments_muB": {"molecule": 1.0, "Cl82": 1.0}}, {"state": "the path's start", "is": "no minimum, but the point from which DFT's free relaxation began, as the potential's search placed it", "energy_eV": -0.22, "lengths_Å": {"Si52–Cl82": 4.87}}, {"state": "the path's end", "is": "a minimum", "energy_eV": -1.51, "lengths_Å": {"Si52–Cl82": 2.1}, "bonded_neighbours_Å": {"Si52": "Cl76 2.08, Cl82 2.10, Si43 2.40, Si49 2.44", "Cl82": "Si52 2.10"}, "loewdin_charges_e": {"Si52": 0.54, "Cl82": -0.21, "mean of all atoms": 0.04}, "moments_muB": {"cell": 1.0, "Si44": 0.41}, "gap_eV": {"r²SCAN+rVV10": 0.7, "HSE06-D3(BJ)": 1.02}, "dipole_e_Å": -0.69, "other_bonds_since_the_reactants": "Si44–Si52 parted"}]}, "structures": {"about": "Positions in Å of the reacting groups and the atoms that hold them, with the vacuum along +z. The minima and saddles are r²SCAN+rVV10's. The slab is periodic in its plane, so two bonded atoms may be printed a cell apart.", "the path's start": "Si43 4.00 1.46 13.76; Si44 6.77 4.15 13.73; Si49 3.56 5.08 15.29; Si52 5.03 3.19 15.00; Cl76 5.71 2.50 16.81; Cl82 2.86 2.60 19.32", "the path's end": "Si43 3.99 1.45 13.83; Si44 6.79 4.19 13.68; Si49 3.54 5.21 15.32; Si52 4.65 3.05 15.49; Cl76 6.51 2.60 16.32; Cl82 3.41 2.60 17.12"}, "notes_on_the_results": {"doubts": ["By the path's end, Si44–Si52 parted too. The search didn't ask for that, and the energies include it."]}, "run_times": ["relaxations with the learned potential PET-MAD and D3(BJ) (81 atoms): 42 s on 8 vCPUs (Intel Xeon).", "r²SCAN+rVV10 relaxation in our DFT code, with the learned potential PET-MAD choosing the steps, 7 runs (81 to 82 atoms): 53 to 1,774 s each on 16 vCPUs (AMD EPYC, Intel Xeon).", "r²SCAN+rVV10 single point in our DFT code, with a search for lower electronic states, 9 runs (81 to 82 atoms): 125 to 997 s each on 16 vCPUs (AMD EPYC, AMD EPYC 9755, Intel Xeon).", "search for the step's paths with the learned potential PET-MAD and D3(BJ), 2 runs (82 atoms): 483 to 1,623 s each on 16 vCPUs (AMD EPYC, Intel Xeon).", "starts for a second search with the learned potential PET-MAD and D3(BJ), 2 runs (82 atoms): 85 to 109 s each on 8 vCPUs (AMD EPYC).", "searches for saddles and their ends with a learned potential, and not DFT, 2 runs (82 atoms): 67 to 71 s each on one shared H100.", "search for the lowest product with the learned potential PET-MAD and D3(BJ) (82 atoms): 194 s on 16 vCPUs (AMD EPYC).", "r²SCAN+rVV10 relaxation of a molecule in our DFT code, with the learned potential PET-MAD choosing the steps (1 atoms): 320 s on 8 vCPUs (Intel Xeon).", "r²SCAN+rVV10 single point of a molecule in our DFT code, with a search for lower electronic states (1 atoms): 499 s on 8 vCPUs (Intel Xeon).", "rev-vdW-DF2 single point of a molecule in our DFT code, with a search for lower electronic states (1 atoms): 157 s on 8 vCPUs (Intel Xeon).", "RPBE single point of a molecule in our DFT code, with a search for lower electronic states (1 atoms): 74 s on 8 vCPUs (Intel Xeon).", "HSE06-D3(BJ) single point of a molecule in our DFT code, with a search for lower electronic states (1 atoms): 78 s on 8 vCPUs (Intel Xeon).", "rev-vdW-DF2 single point in our DFT code, with a search for lower electronic states, 4 runs (81 to 82 atoms): 59 to 107 s each on 16 vCPUs (AMD EPYC, Intel Xeon).", "RPBE single point in our DFT code, with a search for lower electronic states, 4 runs (81 to 82 atoms): 43 to 89 s each on 16 vCPUs (AMD EPYC, Intel Xeon).", "HSE06-D3(BJ) single point in our DFT code, with a search for lower electronic states, 2 runs (81 to 82 atoms): 650 to 1,214 s each on 16 vCPUs (Intel Xeon).", "r²SCAN+rVV10 force constants by finite differences in our DFT code, 4 runs (81 to 82 atoms): 502 to 1,314 s each on 16 vCPUs (AMD EPYC, Intel Xeon).", "r²SCAN+rVV10 force constants by finite differences in our DFT code (1 atoms): 235 s on 8 vCPUs (Intel Xeon).", "single points on a second search's paths with the learned potential PET-MAD and D3(BJ) (82 atoms): 25 s on 4 vCPUs (Intel Xeon).", "r²SCAN+rVV10 search for saddles and their ends in our DFT code, with the learned potential PET-MAD choosing the steps (82 atoms): 9,057 s on 16 vCPUs (Intel Xeon).", "HSE06-D3(BJ) single point in our DFT code, with a search for lower electronic states, 2 runs (82 atoms): 16 to 18 s each on one H100.", "single points of a molecule or a capped cluster in HSE06-D3(BJ), ωB97M-V, r²SCAN+rVV10, in a triple-zeta basis, in our DFT code, 3 runs (1 to 26 atoms): 4 to 100 s each on 8 vCPUs (AMD EPYC, Intel Xeon).", "CCSD(T) of a molecule or a capped cluster in a triple-zeta basis, with MP2 in a quadruple-zeta one, in our DFT code, 2 runs (25 to 26 atoms): 143 to 1,342 s each on 32 vCPUs (AMD EPYC, Intel Xeon).", "CCSD(T) of a molecule or a capped cluster in a triple-zeta basis, with MP2 in a quadruple-zeta one, in our DFT code (1 atoms): 3 s on 8 vCPUs (AMD EPYC).", "search for open lines to the bond with the learned potential PET-MAD and D3(BJ) (82 atoms): 886 s on 16 vCPUs (AMD EPYC).", "r²SCAN+rVV10 search for a direct attack in our DFT code, with the learned potential PET-MAD choosing the steps, 5 runs (82 atoms): 926 to 11,425 s each on 16 vCPUs (AMD EPYC, Intel Xeon).", "search for an intact product with the learned potential PET-MAD and D3(BJ) (82 atoms): 375 s on 16 vCPUs (AMD EPYC)."]}